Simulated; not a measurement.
{"formula": "CaIrPtGa2", "space_group": "P4/nmm", "property": "plasma frequency and Fermi velocity", "method": {"name": "r²SCAN", "program": "The DFT code and BoltzTraP2 26.3.1", "known_error": "In our tests on 28 metals, its plasma frequencies missed the measured ones by 13% in the median and were mostly too high, most of all in the magnets Fe and FeSn, at 1.7 and 2.6 times the measured."}, "notes": ["BoltzTraP2 interpolated the bands from 276 irreducible k-points. The sums over the Fermi surface are at 300 K, without spin–orbit coupling. The plasma frequency is Drude's, unscreened. All electrons are taken to have one mean free path λ, which isn't calculated. Correlations that make electrons heavier are left out."], "structure": {"origin_choice": 2, "cell": {"a": 4.274, "c": 10.128}, "sites": [["Ca", "2c", 0.25, 0.25, 0.2329], ["Ir", "2a", 0.75, 0.25, 0], ["Pt", "2c", 0.25, 0.25, 0.6313], ["Ga", "2b", 0.75, 0.25, 0.5], ["Ga", "2c", 0.25, 0.25, 0.877]], "relaxed_in": "r²SCAN", "starting_structure": "a calculated one from the Open Quantum Materials Database"}, "values": {"plasma_frequency_eV": 4.54, "rms_fermi_velocity_1e5_m_per_s": 6.22, "resistivity_times_mean_free_path_1e-16_ohm_m2": 15.4, "lowest_plasma_frequency_eV": 3.18, "highest_plasma_frequency_eV": 5.08, "resistivity_times_mean_free_path_along_best_axis_1e-16_ohm_m2": 12.4, "resistivity_times_mean_free_path_along_worst_axis_1e-16_ohm_m2": 29.7}, "ground_state": {"method": "r²SCAN", "program": "dft", "energy_above_hull_meV_per_atom": 0, "magnetic_order": "none"}, "notes_on_the_results": {"notes": ["The plasma frequency is 5.08 eV in the ab plane and 3.18 along c, with a root mean square of 4.54. On their own k-mesh, these sums have 0.38 states per eV and atom at the Fermi level.", "The resistivity times λ is 12.4 × 10⁻¹⁶ Ω m² in the ab plane and 29.7 along c, with a harmonic mean of 15.4."]}, "run_times": {"this_property": ["r²SCAN single point with band energies (10 atoms, 256 k-points, bands at 50 k-points): 20 s on 4 vCPUs (AMD EPYC).", "r²SCAN single point with band energies, 4 runs (10 atoms, 256 k-points): from 14 s (bands at 126 k-points) to 14 s (bands at 320 k-points) on 16 vCPUs (AMD EPYC), summing to 56 s.", "BoltzTraP2, band interpolation and Boltzmann transport, 3 runs (10 atoms, 10 bands): from 7 s (50 irreducible k-points) to 9 s (276 irreducible k-points) on 4 vCPUs (AMD EPYC), summing to 24 s.", "Together these used 18 vCPU-minutes."]}}